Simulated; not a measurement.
{"formula": "Ca5Au4Ga", "space_group": "P4/mmm", "property": "electric field gradients and quadrupole couplings", "method": {"name": "r²SCAN", "program": "dft", "known_error": "These runs use's own PAW data, which differ from the ground state's."}, "notes": ["The gradients are for atoms at rest. Vzz is the tensor's principal value of largest size. A coupling is the size of eQVzz/h, for the isotope's tabulated quadrupole moment Q (Stone, IAEA, INDC(NDS)-0833, 2021). A site's number counts its element's sites in the structure's order.", "Spin–orbit coupling is left out, which can move the gradients at and beside Au. In our tests it moved some heavy elements' by next to nothing, and Bi's in Bi₂Se₃ by over half."], "caution": "Some of these results are doubtful; see the notes after them.", "values": {"sites": {"Ca1": {"Vzz_1e21_V_per_m2": -0.22, "asymmetry": 0.0, "isotope": "43Ca", "quadrupole_coupling_size_MHz": 0.214, "highest_NQR_line_MHz": 0.046}, "Ca2": {"Vzz_1e21_V_per_m2": -0.28, "asymmetry": 0.0, "isotope": "43Ca", "quadrupole_coupling_size_MHz": 0.274, "highest_NQR_line_MHz": 0.059}, "Ca3": {"Vzz_1e21_V_per_m2": 0.15, "asymmetry": 0.0, "isotope": "43Ca", "quadrupole_coupling_size_MHz": 0.143, "highest_NQR_line_MHz": 0.031}, "Au1": {"Vzz_1e21_V_per_m2": 2.93, "asymmetry": 0.0, "Vzz_axis": "along c", "isotope": "197Au", "quadrupole_coupling_size_MHz": 38.8, "highest_NQR_line_MHz": 19.4}, "Au2": {"Vzz_1e21_V_per_m2": -5.57, "asymmetry": 0.0, "Vzz_axis": "along c", "isotope": "197Au", "quadrupole_coupling_size_MHz": 73.7, "highest_NQR_line_MHz": 36.9}, "Ga": {"Vzz_1e21_V_per_m2": -4.35, "asymmetry": 0.0, "isotope": "69Ga", "quadrupole_coupling_size_MHz": 18.0, "highest_NQR_line_MHz": 8.98}}}, "structure": {"cell": {"a": 3.592, "c": 18.34}, "sites": [["Ca", "1a", 0, 0, 0], ["Ca", "2g", 0, 0, 0.198], ["Ca", "2g", 0, 0, 0.3961], ["Au", "2h", 0.5, 0.5, 0.0985], ["Au", "2h", 0.5, 0.5, 0.2982], ["Ga", "1d", 0.5, 0.5, 0.5]], "relaxed_in": "r²SCAN", "starting_structure": "a calculated one from the Alexandria database"}, "ground_state": {"method": "r²SCAN", "program": "dft", "energy_above_hull_meV_per_atom": 42, "magnetic_order": "none"}, "notes_on_the_results": {"notes": ["At Au1, a coarser mesh of k-points changes the gradient by 8%.", "By Löwdin's projections in the DFT code, Au1's d orbitals hold 9.71 electrons, and dxy + dx²−y² − (dxz + dyz)/2 − dz² is 0.00, with z along the axis of Vzz; Au2's d orbitals hold 9.70 electrons, and dxy + dx²−y² − (dxz + dyz)/2 − dz² is 0.00, with z along the axis of Vzz. These counts move charge from anions to cations, so they compare only between sites with like neighbours, and to about 0.03 electron. A positive imbalance makes Vzz more positive, but uneven p orbitals, which aren't counted, often outweigh it.", "The gradient at Au1 and Au2 is less sure than the known error says. Those of linear gold(I) were 11 to 38% too small, and those of square-planar gold(III) up to 1.9 mm/s off, most of all where the measured one is near zero.", "At Ca1, Ca2, Ca3 and Ga, a coarser mesh of k-points may change the gradient by up to a quarter, or by 0.04 × 10²¹ V/m² where it is small."]}, "run_times": {"this_property": ["r²SCAN single point with electric field gradients (10 atoms, 1,734 k-points): 74 s on 4 vCPUs (Intel Xeon).", "r²SCAN single point with electric field gradients on a coarser k-mesh as a check (10 atoms, 784 k-points): 62 s on 4 vCPUs (Intel Xeon).", "r²SCAN single point (10 atoms, 392 k-points): 32 s on 4 vCPUs (AMD EPYC).", "Together these used 11 vCPU-minutes."]}}